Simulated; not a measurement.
{"property": "migration barrier of a dopant or an impurity", "host": "Cu2O", "host_structure": "cuprite", "guest": "Mg", "defect": "interstitial Mg", "charge": 2, "unpaired_electrons": 0, "choice_of_charge": "Only this charge was tried. It needn't be the stable one at a given Fermi level.", "definition": "The highest point of the lowest path that was found on which the guest can travel without end in at least one direction, counted from the defect's lowest form (a form is a relaxed local minimum), at a fixed charge and spin. As for diffusion in equilibrium, the path needn't pass through that form, though a guest that starts there has to get out of it first. The guest may take a host atom's site while that atom stays beside it (within 3.3 Å for the lowest form, unless the path has a lower one, and about 4.7 Å on the way, or 0.3 Å more in the larger cell). It leaves out the energy to form the defect, and any trapping at others.", "method": "Plane-wave PAW DFT in our DFT code, on the host's r²SCAN lattice, with the supercell fixed and all atoms free. Forms were relaxed from many starts and joined by climbing-image elastic bands, in r²SCAN at 420 eV, in 96 sites with one mean-value k-point. The search then went on from its low forms and hops in 192 sites with one mean-value k-point. In all it took 146 relaxations and 113 bands in r²SCAN. r²SCAN's barrier is from single points on the deciding structures, at 520 eV with 2×2×2 k-points. HSE06's adds to each of those the change from r²SCAN to HSE06 in the 96-site cell, where both relaxed the forms and the bands. HSE06 had no search of its own. The barrier has no spin polarisation. Single points at 420 eV, with the searches' k-points, then tested the lowest form and the highest saddle against r²SCAN's triplet and, if that lay under 2.5 eV above, against a start with opposite spins. Warnings about magnetism can come from those. A charged cell has a uniform background, and no correction, which would nearly cancel in a barrier. There is no zero-point, thermal, spin–orbit or added dispersion term.", "known_errors": "Against measured barriers of interstitials, r²SCAN missed 13 in covalent semiconductors, mostly silicon, by 0.11 eV on average (at worst 0.75 too low); 5 of H, Li and He in TiO₂, SnO₂ and In₂O₃ by 0.42 eV on average (at worst 1.15 too low); and 10 loosely measured ones, most in nitrides, by 0.43 eV on average (at worst 1.15 too low). HSE06 did about as well. None was of a halogen or in HfO₂, ZrO₂ or Al₂O₃, and a measured barrier can include trapping or be along a harder direction. The search can miss a lower form or path. A second one, with other random starts and twice the effort, moved 3 of 97 barriers by over 0.1 eV. VASP, on the same structures, came within 0.02 eV of 18 r²SCAN barriers of closed-shell defects in hosts with a gap, on average, and 0.11 at worst.", "doubts": ["Some of these results are doubtful; see the notes after them."], "migration_barrier_eV": {"r2SCAN": 0.39, "HSE06": null}, "r2SCAN_barrier_is_for_travel": "in all three dimensions", "why_null": {"HSE06": "The lowest form slid away in the smaller cell, where HSE06's change is taken."}, "directions": {"about": "These are r²SCAN's as relaxed, and those by extent count from form A. Directions and planes are in the conventional cell, and stand for their equivalents, which together may span more dimensions than one path does. All but the lowest had a lighter search, and so are upper bounds.", "r2SCAN_barriers_by_extent_of_travel_eV": {"in all three dimensions": 0.38}}, "path": {"about": "Structures and energies here are r²SCAN's as relaxed, before the final single points, and energies count from form A. A letter stands for all of a form's copies by symmetry, and a hop may be taken either way. Up to five of the lowest forms are listed, with those on the path. Other atoms than those named may lie well off their sites.", "forms": {"A": {"r2SCAN_energy_eV": 0.0, "is": "Mg between the sites. Nearest to the guest are 4 O at 2.01 Å."}, "B": {"r2SCAN_energy_eV": 0.03, "is": "Mg between the sites, with a displaced Cu atom 2.9 Å from it. Nearest to the guest are 4 O at 1.96 to 2.06 Å."}, "C": {"r2SCAN_energy_eV": 0.27, "is": "Mg between the sites, with a displaced Cu atom 2.8 Å from it. Nearest to the guest are 4 O at 1.95 to 2.08 Å."}}, "hops": [{"hop": 1, "between": ["B", "A"], "largest_moves": "Cu by 1.2 Å", "r2SCAN_energies_along_it_eV": [0.03, 0.05, 0.06, 0.03, 0.0]}, {"hop": 2, "between": ["B", "B"], "largest_moves": "Mg by 1.2 Å", "r2SCAN_energies_along_it_eV": [0.03, 0.12, 0.38, 0.12, 0.02], "is_the_highest": true}], "a_sequence_of_hops_that_repeats": [1, 2, 1, 1, 2, 1], "at_the_highest_saddle": "Nearest to the guest are 3 O at 1.95 to 1.98 Å."}, "r2SCAN_as_relaxed_by_sites_in_the_supercell_eV": {"96": 0.37, "192": 0.38}, "structures": {"about": "The cells are the host's r²SCAN ones. The atoms are those within 4.5 Å of the guest, in Å from it, as r²SCAN relaxed them. The saddle needn't lie beside the lowest form.", "space_group": "Pn-3m (224)", "conventional_cell_ang": [[4.246, 0.0, 0.0], [0.0, 4.246, 0.0], [0.0, 0.0, 4.246]], "supercell_ang": [[8.491, 8.491, 8.491], [-8.491, 8.491, -8.491], [-8.491, 8.491, 8.491]], "lowest_form": ["Mg 0.00 0.00 0.00", "O -0.94 -1.77 0.04", "O 0.95 0.04 -1.77", "O -0.95 1.77 -0.02", "O 0.95 -0.02 1.77", "Cu 0.01 1.89 -1.84", "Cu -0.01 -1.84 1.89", "Cu 2.31 -1.12 -1.15", "Cu -2.31 -1.15 -1.13", "Cu -2.31 1.16 1.14", "Cu 2.31 1.14 1.16", "Cu 0.01 -0.96 -3.04", "Cu -0.01 -3.04 -0.96", "Cu 0.01 0.97 3.05", "Cu 0.00 3.05 0.97", "Cu -2.05 -2.99 0.98", "Cu 2.05 0.98 -2.99", "Cu -2.05 3.00 -0.96", "Cu 2.06 -0.96 3.00", "O -3.15 0.09 -2.22", "O 3.16 -2.22 0.09", "O -3.16 -0.08 2.23", "O 3.17 2.23 -0.08", "Cu -2.07 1.18 -3.26", "Cu 2.07 -3.27 1.18", "Cu -2.08 -1.17 3.29", "Cu 2.09 3.29 -1.17", "Cu -4.20 1.08 -1.06", "Cu 4.21 -1.06 1.08", "Cu -4.21 -1.07 1.07", "Cu 4.21 1.07 -1.06"], "highest_saddle": ["Mg 0.00 0.00 0.00", "O 1.37 -0.02 1.38", "O -0.54 1.81 -0.54", "O -0.49 -1.85 -0.48", "O 1.41 0.01 -2.30", "O -2.31 0.01 1.41", "Cu 0.59 -1.78 -2.16", "Cu -2.16 -1.77 0.59", "Cu -1.84 1.21 -1.83", "Cu 0.63 2.79 0.63", "Cu 2.65 -1.13 0.58", "Cu 0.58 -1.13 2.65", "Cu 0.48 -3.14 0.48", "Cu 2.72 1.05 -1.52", "Cu -1.53 1.04 2.73", "Cu -1.78 2.96 0.37", "Cu 0.37 2.97 -1.78", "Cu 2.48 0.99 2.48", "Cu 0.46 0.97 -3.58", "Cu -3.58 0.98 0.46", "Cu -1.51 -3.09 -1.50", "O -2.68 -0.22 -2.68", "Cu -1.56 -1.25 -3.72", "Cu -3.73 -1.25 -1.55", "O 3.65 -2.23 -0.51", "O -0.52 -2.23 3.65", "Cu 2.53 -0.95 -3.49", "Cu -3.49 -0.95 2.53", "O 3.88 2.10 -0.54", "O -0.55 2.09 3.88", "Cu 0.61 3.24 2.99", "Cu 2.99 3.25 0.61"]}, "notes_on_the_results": {"doubts": ["The lowest form's or the saddle's largest moves, in the smaller cell and then in HSE06, add up to over 0.8 Å, so HSE06's value is less sure."]}, "warnings_in_any_run_including_those_set_aside": {"cutoff_below_recommended": "The cutoff of 420 eV is below the recommended 500 eV.", "barrier_in_doubt": "The path is highest at an end point, so it has no barrier, to the accuracy of force_tolerance.", "neb_end_point": "The last end point has a residual force of 0.442 eV/Å, so the barrier from this end point is underestimated.", "lost_moment": "An atom or the cell lost its initial magnetic moment.", "no_starting_moments": "The calculation may have missed a lower-energy magnetic state."}, "run_times": ["a first look at one charge, with several r²SCAN relaxations side by side, in our DFT code (97 atoms): 326 s on 16 vCPUs (AMD EPYC).", "a stretch of the search, which is many r²SCAN relaxations and elastic bands, in our DFT code, 7 runs (97 to 193 atoms): 3,889 to 6,667 s each on 16 vCPUs (AMD EPYC).", "r²SCAN single point, in our DFT code, 2 runs (97 atoms): 30 to 36 s each on 16 vCPUs (AMD EPYC).", "r²SCAN single point, at the higher cutoff and on the finer mesh, in our DFT code, 6 runs (193 atoms): 286 to 419 s each on 16 vCPUs (AMD EPYC).", "relaxations in r²SCAN and then in HSE06, in our DFT code, 2 runs (97 atoms): 214 to 248 s each on 16 vCPUs (AMD EPYC).", "elastic bands in r²SCAN and then in HSE06, with their ends' relaxations, in our DFT code, 4 runs (97 atoms): 852 to 1,823 s each on 16 vCPUs (AMD EPYC).", "HSE06 single point, in our DFT code (97 atoms): 141 s on 16 vCPUs (AMD EPYC).", "r²SCAN single points that test a closed shell against spin-polarised states, in our DFT code (193 atoms): 809 s on 16 vCPUs (AMD EPYC).", "r²SCAN and HSE06 single points that test a closed shell against spin-polarised states, in our DFT code, 2 runs (97 atoms): 738 to 844 s each on 16 vCPUs (AMD EPYC)."]}